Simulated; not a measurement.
{"material": "amorphous In₉₀Sn₁₀ oxide", "family": "amorphous oxide semiconductors", "design": {"base": "In", "second": "Sn", "second_percent": 10, "third": null, "third_percent": 0, "fourth": null, "fourth_percent": 0}, "nominal_atomic_percent": {"In": 35.29, "O": 60.78, "Sn": 3.92}, "method": "One cell of this glass, which learned potentials quenched from the melt and DFT then relaxed. One cell's values scatter about the glass's. Springs kept the hot anions from pairing. So fast a quench leaves more disorder than a real glass has, and the composition may really crystallise or unmix. VASP then calculated the cells in r²SCAN+rVV10 at one k-point, without spin. A cell counts as relaxed if no force is over 0.15 eV/Å. A learned potential proposes how the ions follow a strain or a field, and directions in which it slides are pinned. That can leave one cell's modulus a fifth too high. The moduli are Voigt's averages, an upper bound. Neighbours are counted within 1.32 times the cation's usual distance to its three nearest anions, and their means are over the cations. The mean bond length averages each kind of bond's median. The formation energy is from the elements' crystals and molecules, whose runs had their own cutoff and k-meshes, with no correction. The electrons' responses are plain r²SCAN's. The spectrum is of independent electrons on a finer mesh, with the empty bands raised by HSE06's shift. Tauc's line is fitted where α is 30,000 to 200,000 per cm, and no gap is given where it ends well below the cells' lowest transitions. The index is at 633 nm, from ε∞ in a finite field, with that spectrum's dispersion.", "check_against_measurements": {"summary": "Against measurements on dense films and bulk glasses of oxides and oxynitrides, this method's mean error, and its root-mean-square error in a change, were: density 1% low and 5% (45 cases); Young's modulus 18% low and 21% (29 cases); index 1% high and 3% (34 cases); dielectric constant κ 3% low and 37% (76 cases); Tauc gap 13% low and 23% (31 cases, and 1 with no value). Over amorphous materials of all sorts, they were 1% high and 2% for 50 bond lengths, and 1% high and 13% for 53 coordination numbers. No formation energy or thermal conductivity was compared.", "properties": {"density": {"bar": "met", "least_change_taken_as_resolved": "12%"}, "Young's modulus": {"bar": "missed, with an error in a change of 21% (23% among films), against a bar of 11% and 64% for predicting no change", "least_change_taken_as_resolved": "26%"}, "refractive index": {"bar": "missed, with an error in a change of 4.1% among films, against a bar of 3.5% and 19% for predicting no change", "least_change_taken_as_resolved": "7%"}, "dielectric constant κ": {"bar": "missed, with an error in a change of 37% (45% among films), against a bar of 15% and 90% for predicting no change", "least_change_taken_as_resolved": "57%"}, "mean bond length": {"bar": "missed, with an error in a change of 2.7% among films, against a bar of 2% and 22% for predicting no change", "least_change_taken_as_resolved": "4%"}, "mean coordination number": {"bar": "missed, with an error in a change of 13% (15% among films), against a bar of 10% and 69% for predicting no change", "least_change_taken_as_resolved": "17%"}}}, "atoms_in_the_cell": {"In": 36, "O": 62, "Sn": 4}, "density_g_per_cm3": 6.791, "youngs_modulus_gpa": 116.652, "mean_coordination": 5.5, "mean_bond_length_angstrom": 2.145, "formation_energy_ev_per_atom": -1.78, "bulk_modulus_gpa": 115.51, "shear_modulus_gpa": 43.799, "failures": [], "structure_from_the_learned_potential": {"cubic_cell_side_angstrom": 11.124, "positions_angstrom": {"In": [[1.402, 0.247, 1.734], [10.521, 2.726, 7.659], [8.365, 6.349, 0.945], [0.136, 0.066, 9.696], [5.025, 3.58, 5.09], [4.995, 0.876, 1.085], [8.796, 0.119, 1.333], [4.868, 3.72, 0.071], [9.543, 8.778, 3.075], [10.353, 2.221, 4.266], [7.656, 3.001, 2.423], [9.193, 7.453, 6.653], [3.46, 9.673, 9.991], [0.259, 8.536, 0.36], [2.041, 1.658, 6.367], [2.566, 6.078, 0.266], [5.719, 6.644, 6.205], [7.94, 1.731, 10.114], [5.708, 9.159, 1.93], [2.09, 2.566, 9.714], [7.122, 4.667, 8.488], [8.391, 4.89, 4.848], [7.747, 1.822, 6.784], [0.796, 7.819, 8.297], [10.646, 5.462, 9.743], [10.907, 3.096, 0.827], [3.204, 9.128, 6.475], [2.512, 8.008, 3.372], [11.096, 5.556, 2.541], [7.352, 10.822, 4.199], [8.717, 8.962, 9.631], [3.626, 0.361, 3.946], [1.031, 5.543, 5.786], [3.463, 4.985, 8.021], [2.499, 3.412, 2.962], [10.286, 10.474, 6.311]], "O": [[9.843, 6.87, 8.57], [6.456, 7.44, 1.066], [3.315, 2.374, 4.734], [1.552, 4.381, 1.256], [9.25, 11.097, 10.359], [4.001, 1.761, 10.399], [9.612, 3.98, 3.251], [9.538, 0.805, 7.552], [1.464, 5.086, 3.866], [7.169, 4.981, 1.922], [6.873, 0.75, 8.552], [5.698, 2.719, 1.654], [6.519, 8.805, 9.514], [10.107, 6.027, 5.449], [6.941, 0.505, 0.432], [5.317, 5.963, 8.5], [10.813, 9.226, 9.414], [8.966, 2.318, 0.798], [0.863, 1.495, 0.001], [0.979, 6.886, 10.291], [2.349, 9.162, 8.305], [9.213, 3.041, 5.901], [4.206, 5.22, 6.106], [8.619, 1.15, 3.302], [7.735, 9.651, 2.44], [10.086, 5.097, 0.597], [4.296, 4.561, 3.307], [3.166, 1.447, 2.129], [9.311, 8.12, 0.318], [2.318, 10.055, 3.127], [0.167, 3.557, 9.54], [3.355, 2.719, 7.871], [10.635, 10.134, 1.857], [4.628, 5.65, 0.734], [5.27, 8.625, 6.612], [5.474, 10.924, 3.178], [0.852, 3.433, 6.31], [1.594, 5.923, 7.729], [6.961, 3.305, 4.433], [8.996, 9.564, 4.89], [7.418, 5.946, 10.155], [1.089, 1.255, 8.3], [0.335, 0.759, 5.3], [2.384, 7.59, 5.359], [1.633, 10.106, 11.068], [7.622, 5.867, 6.779], [6.632, 6.278, 4.333], [4.523, 7.705, 2.948], [4.436, 10.084, 0.625], [0.581, 2.126, 2.65], [5.947, 2.928, 7.047], [3.797, 7.616, 10.353], [3.12, 4.432, 10.027], [9.468, 6.811, 2.791], [6.173, 3.135, 9.71], [11.011, 8.589, 6.561], [1.33, 7.272, 1.818], [8.623, 3.181, 8.629], [3.224, 11.073, 5.911], [8.246, 9.174, 7.547], [4.561, 10.82, 8.442], [6.671, 0.112, 6.069]], "Sn": [[5.548, 5.956, 2.614], [5.709, 7.048, 10.269], [5.034, 1.739, 8.556], [6.35, 9.978, 7.738]]}}, "structure_relaxed_by_dft": {"cubic_cell_side_angstrom": 11.105, "positions_angstrom": {"In": [[1.396, 0.242, 1.729], [10.511, 2.735, 7.641], [8.343, 6.33, 0.954], [0.136, 0.064, 9.667], [5.012, 3.577, 5.082], [4.982, 0.859, 1.085], [8.775, 0.105, 1.327], [4.868, 3.713, 0.094], [9.546, 8.751, 3.078], [10.338, 2.224, 4.254], [7.641, 2.986, 2.432], [9.179, 7.466, 6.602], [3.455, 9.663, 9.975], [0.259, 8.521, 0.36], [2.047, 1.669, 6.357], [2.551, 6.062, 0.255], [5.705, 6.641, 6.195], [7.931, 1.728, 10.089], [5.706, 9.14, 1.938], [2.089, 2.568, 9.703], [7.115, 4.67, 8.468], [8.386, 4.893, 4.835], [7.733, 1.836, 6.742], [0.796, 7.805, 8.286], [10.582, 5.455, 9.719], [10.882, 3.087, 0.819], [3.185, 9.112, 6.454], [2.499, 7.995, 3.365], [11.069, 5.546, 2.542], [7.345, 10.781, 4.201], [8.701, 8.918, 9.608], [3.614, 0.363, 3.943], [1.061, 5.551, 5.773], [3.458, 4.97, 8.006], [2.495, 3.4, 2.944], [10.294, 10.461, 6.289]], "O": [[9.803, 6.87, 8.53], [6.448, 7.431, 1.065], [3.306, 2.377, 4.722], [1.553, 4.366, 1.238], [9.236, 11.074, 10.335], [3.998, 1.746, 10.384], [9.587, 3.971, 3.23], [9.524, 0.816, 7.513], [1.46, 5.061, 3.851], [7.137, 4.956, 1.914], [6.871, 0.758, 8.528], [5.691, 2.695, 1.666], [6.496, 8.786, 9.498], [10.113, 6.024, 5.428], [6.92, 0.484, 0.418], [5.305, 5.96, 8.486], [10.792, 9.207, 9.391], [8.941, 2.309, 0.796], [0.859, 1.491, 11.1], [0.955, 6.862, 10.275], [2.356, 9.141, 8.293], [9.211, 3.063, 5.889], [4.189, 5.221, 6.087], [8.61, 1.133, 3.313], [7.737, 9.621, 2.446], [10.061, 5.085, 0.599], [4.284, 4.55, 3.297], [3.157, 1.437, 2.118], [9.294, 8.097, 0.323], [2.277, 10.04, 3.16], [0.172, 3.563, 9.519], [3.355, 2.722, 7.855], [10.62, 10.115, 1.859], [4.614, 5.647, 0.737], [5.26, 8.621, 6.6], [5.463, 10.896, 3.192], [0.87, 3.447, 6.307], [1.606, 5.922, 7.723], [6.954, 3.283, 4.447], [8.979, 9.498, 4.91], [7.414, 5.945, 10.137], [1.097, 1.254, 8.279], [0.349, 0.772, 5.286], [2.384, 7.554, 5.349], [1.632, 10.088, 11.052], [7.611, 5.862, 6.756], [6.627, 6.275, 4.323], [4.513, 7.698, 2.958], [4.408, 10.044, 0.646], [0.579, 2.119, 2.638], [5.934, 2.937, 7.035], [3.776, 7.603, 10.339], [3.125, 4.421, 10.015], [9.427, 6.783, 2.806], [6.161, 3.146, 9.696], [11.026, 8.581, 6.534], [1.308, 7.257, 1.824], [8.62, 3.192, 8.621], [3.219, 11.06, 5.911], [8.232, 9.165, 7.534], [4.555, 10.809, 8.43], [6.652, 0.114, 6.056]], "Sn": [[5.531, 5.951, 2.614], [5.69, 7.035, 10.255], [5.029, 1.742, 8.544], [6.341, 9.965, 7.731]]}}, "run_times": ["melt and quench on the learned potential PET-MAD-S 1.6, 6 runs (102 atoms): 3,365 to 5,942 s each on 16 vCPUs (AMD EPYC, Intel Xeon).", "r²SCAN+rVV10 relaxation in VASP, 6 runs (102 atoms): 509 to 4,581 s each on 16 vCPUs (AMD EPYC, Intel Xeon).", "r²SCAN response to a field in VASP, 4 runs (102 atoms): 1,507 to 2,562 s each on 16 vCPUs (AMD EPYC, Intel Xeon).", "r²SCAN+rVV10 force constants in VASP, 4 runs (102 atoms): 834 to 1,404 s each on 16 vCPUs (AMD EPYC, Intel Xeon).", "r²SCAN+rVV10 elastic constants in VASP, 6 runs (102 atoms): 1,303 to 2,044 s each on 16 vCPUs (AMD EPYC, Intel Xeon).", "HSE06 levels in VASP, 4 runs (102 atoms): 202 to 349 s each on 16 vCPUs (AMD EPYC).", "r²SCAN optical spectrum in VASP, 4 runs (102 atoms): 1,468 to 2,119 s each on 16 vCPUs (AMD EPYC)."]}